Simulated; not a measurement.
{"formula": "Sc2Se3", "space_group": "C2/c", "property": "phonon spectrum", "method": {"name": "harmonic phonons by finite displacements in r²SCAN", "program": "The DFT code for the forces and phonopy 4.13 for the interpolation, with our own scripts for the force constants and sums", "known_error": "In our tests of r²SCAN on insulators without moments, the highest optical frequency at Γ, without any longitudinal shift, was typically 1.3% from the measured one (91 crystals) and the entropy at 298 K 1.2% (62), with nine in ten within about 6 and 4%, but one soft polar mode was 30% too low."}, "notes": ["The force constants are from frozen waves at 6 distinct wavevectors, on a superlattice that is at least 13 Å across.", "The LO–TO splitting is from Born charges and ε∞ found by perturbation theory with r²SCAN.", "The sums over the modes are given whether or not the crystal survives to each temperature, and leave out anharmonicity and thermal expansion.", "An instability between the calculated wavevectors could be missed, as could a weak one to a uniform strain.", "The Debye temperature is that of a Debye spectrum with the same mean frequency, and can lie far from the usual one, which rests on the sound waves.", "The dispersion's lines are in the reciprocal axes of the conventional cell, and run from Γ up to the wave that doubles the primitive cell. A point with * is interpolated, which is least sure for the lowest branches, and can make a real mode imaginary. At ζ = 0 the longitudinal modes have their shift for that direction.", "Wavevectors q are in the reciprocal axes of the conventional cell. After ≡ comes the shortest equivalent one."], "caution": "The crystal's structure or ground state is in some doubt; see the notes after the results.", "values": {"has_imaginary_modes": false, "highest_frequency_cm-1": 314, "optical_frequencies_at_gamma_cm-1": [67, 89, 109, 113, 115, 117, 128, 129, 133, 145, 149, 154, 160, 168, 172, 183, 184, 192, 197, 197, 205, 214, 214, 243, 256, 258, 310], "frequencies_at_zone_boundary_cm-1": {"q = (1/2, 1/2, 0)": [51, 64, 72, 81, 94, 100, 107, 107, 118, 120, 129, 138, 146, 147, 151, 157, 162, 167, 180, 188, 195, 202, 206, 208, 229, 231, 250, 270, 284, 294], "q = (1, 0, 0) ≡ (0, 1, 0)": [52, 62, 81, 81, 85, 95, 112, 114, 116, 118, 120, 129, 141, 150, 150, 161, 161, 164, 169, 190, 194, 195, 201, 203, 212, 243, 261, 266, 299, 306], "q = (1/2, 1/2, 1/2)": [60, 77, 79, 83, 84, 91, 95, 103, 112, 119, 126, 136, 144, 148, 153, 159, 163, 164, 177, 190, 193, 193, 205, 210, 213, 216, 262, 263, 284, 309], "q = (0, 0, 1/2)": [61, 61, 81, 81, 94, 94, 111, 111, 121, 121, 124, 124, 146, 146, 150, 150, 160, 160, 186, 186, 201, 201, 210, 210, 220, 220, 264, 264, 308, 308], "q = (1, 0, 1/2) ≡ (0, 1, 1/2)": [68, 68, 82, 82, 90, 90, 102, 102, 117, 117, 128, 128, 147, 147, 156, 156, 176, 176, 186, 186, 196, 196, 213, 213, 230, 230, 234, 234, 291, 291]}, "dispersion_cm-1": {"(ζ, 0, 0)": {"ζ = 0": [0, 0, 0, 67, 89, 109, 113, 115, 121, 128, 129, 133, 145, 149, 154, 160, 172, 172, 183, 184, 197, 197, 205, 214, 214, 241, 243, 258, 305, 310], "ζ = 1/2*": [63, 64, 78, 79, 86, 96, 104, 109, 118, 120, 124, 132, 145, 148, 150, 162, 166, 177, 184, 184, 196, 199, 204, 208, 230, 230, 252, 259, 282, 302], "ζ = 1": [52, 62, 81, 81, 85, 95, 112, 114, 116, 118, 120, 129, 141, 150, 150, 161, 161, 164, 169, 190, 194, 195, 201, 203, 212, 243, 261, 266, 299, 306]}, "(0, ζ, 0)": {"ζ = 0": [0, 0, 0, 67, 91, 109, 113, 115, 117, 128, 129, 136, 146, 149, 154, 168, 171, 172, 183, 184, 192, 197, 200, 214, 214, 243, 250, 256, 305, 310], "ζ = 1/2*": [36, 43, 66, 70, 88, 97, 108, 114, 116, 123, 126, 132, 145, 149, 154, 157, 161, 169, 178, 190, 192, 192, 207, 213, 214, 241, 256, 268, 302, 302], "ζ = 1": [52, 62, 81, 81, 85, 95, 112, 114, 116, 118, 120, 129, 141, 150, 150, 161, 161, 164, 169, 190, 194, 195, 201, 203, 212, 243, 261, 266, 299, 306]}, "(0, 0, ζ)": {"ζ = 0": [0, 0, 0, 67, 89, 109, 113, 115, 118, 129, 129, 133, 145, 149, 154, 160, 172, 173, 183, 184, 197, 197, 205, 214, 214, 243, 253, 258, 303, 310], "ζ = 1/4*": [36, 42, 62, 74, 86, 102, 107, 116, 116, 125, 126, 132, 146, 147, 150, 155, 165, 177, 183, 185, 196, 204, 206, 211, 214, 235, 258, 261, 305, 310], "ζ = 1/2": [61, 61, 81, 81, 94, 94, 111, 111, 121, 121, 124, 124, 146, 146, 150, 150, 160, 160, 186, 186, 201, 201, 210, 210, 220, 220, 264, 264, 308, 308]}}, "density_of_states": {"bin_width_cm-1": 20, "percent_of_modes": [0, 1, 3, 8, 9, 10, 9, 13, 9, 10, 12, 3, 4, 3, 4, 3]}, "mean_frequency_cm-1": 161, "mean_frequency_by_element_cm-1": {"Sc": 194, "Se": 139}, "debye_temperature_of_the_mean_frequency_K": 309, "widest_gap_cm-1": 0, "zero_point_energy_meV_per_atom": 30.0, "vibrational_free_energy_meV_per_atom": {"50 K": 29, "100 K": 26, "200 K": 6, "298 K": -24, "600 K": -161, "1000 K": -402}, "vibrational_entropy_J_per_K_mol_atoms": {"50 K": 3.4, "100 K": 11.6, "200 K": 25.2, "298 K": 34.3, "600 K": 51.2, "1000 K": 63.8}, "isochoric_heat_capacity_J_per_K_mol_atoms": {"50 K": 7.4, "100 K": 16.2, "200 K": 22.0, "298 K": 23.6, "600 K": 24.6, "1000 K": 24.8}, "isochoric_specific_heat_at_298_K_J_per_g_K": 0.36, "mean_on_site_force_constant_N_per_m": {"Sc": 112, "Se": 104}, "rms_displacement_along_one_axis_at_298_K_Å": {"Sc": 0.092, "Se": 0.093}, "rms_displacement_along_one_axis_at_0_K_Å": {"Sc": 0.048, "Se": 0.043}, "rms_displacement_by_axis_at_298_K_Å": {"Sc": {"a": 0.096, "b": 0.091, "c": 0.091}, "Se": {"a": 0.092, "b": 0.096, "c": 0.09}}}, "structure": {"cell": {"a": 6.744, "b": 11.489, "c": 6.634, "beta": 109.78}, "sites": [["Sc", "4e", 0, 0.2464, 0.25], ["Sc", "4e", 0, 0.5876, 0.25], ["Se", "4c", 0.25, 0.25, 0], ["Se", "8f", 0.2371, 0.4135, 0.5006]], "relaxed_in": "r²SCAN", "starting_structure": "a calculated one from the Alexandria database"}, "ground_state": {"method": "r²SCAN", "program": "dft", "energy_above_hull_meV_per_atom": 35, "magnetic_order": "none"}, "notes_on_the_results": {"notes": ["The optical frequencies at Γ are without the shift of the longitudinal modes, which takes none above the highest.", "The zone's boundary is listed only where a wave doubles the cell. The softest mode there has 74% of its kinetic energy on Se and 26% on Sc. Se moves furthest.", "The spectrum has no gap wider than 6 cm⁻¹.", "The remaining notes are on the crystal's structure and ground state.", "The crystal lies 35 meV per atom above another structure of this formula, one from the Materials Project in space group Fddd.", "At its size, the gap in r²SCAN is typically 20 to 40% too narrow, by our tests, and can be under half the real one."]}, "run_times": {"this_property": ["r²SCAN single point (10 atoms, 240 k-points): 47 s on 4 vCPUs (Intel Xeon).", "r²SCAN single point, 79 runs: from 15 s (10 atoms, 240 k-points) to 2.0 min (20 atoms, 120 k-points) on 16 vCPUs, summing to 65 min.", "r²SCAN DFPT permittivity and Born charges with their ground state (10 atoms, 96 k-points, further k-points of its own for the field's response): 81 s on 16 vCPUs (Intel Xeon).", "phonopy, phonon spectrum and thermal properties from given force constants (10 atoms): 3 s on 4 vCPUs (AMD EPYC).", "phonopy, phonon density of states from given force constants (10 atoms): 2 s on 4 vCPUs (AMD EPYC).", "phonopy, phonon dispersion from given force constants (10 atoms): 2 s on 4 vCPUs (AMD EPYC).", "Together these used 18 vCPU-hours."]}}